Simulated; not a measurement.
{"material": "amorphous SiO₂/largely crystalline HfO₂ with an oxide layer of 50% Lu and 50% Yb", "family": "dipole layers between amorphous silica and largely crystalline hafnia", "design": {"dopant": "Lu", "codopant": "Yb", "share": 50}, "added_cations_1e14_per_cm2": {"Lu": 3.63, "Yb": 3.63}, "method": "Learned potentials made this structure. NEP89 quenched the two films, and PET-MAD relaxed them, and then, with every mass set to 25 u, melted the middle of the stack at 5000 K, held it at 3200 K for 4.5 ps, cooled it to 1400 K in 9 ps and then to 100 K, and relaxed it. r²SCAN in VASP at 420 eV (PAW, Γ point, dipole correction) then relaxed it for up to 12 steps, towards 0.12 eV/Å. Atoms tagged 0 stayed where the potentials put them, and those tagged 2 moved as one body. A threshold shift is the vacuum step of a blank, which is the same stack with a layer of HfO₂, less this stack's. The learned potential is poor for open 4f shells, so it melted Lu in place of Yb, and only the DFT relaxation tells the two apart. There Yb is trivalent, with its 4f electrons held in the core, so their levels are left out of the gap. Our DFT code has no PAW file of Eu, Gd or Yb with 4f in the core, so VASP calculated these cells. The undoped ones are our DFT code's.", "check_against_measurements": "This method missed its check: for six elements, differences between mean shifts were 0.32 V off, where 0.25 was allowed and predicting no change gives 0.44. That supports a large change's direction, and not its size. The other quantities are unchecked. No measured shift was compared for Lu. No measured shift was compared for Yb.", "limits": "There is no silicon channel, gate metal or fixed charge, and the layer was put at the interface by hand. The potentials have no explicit long-range electrostatics. PET-MAD's energies favour large dipoles more than r²SCAN's do, so it probably exaggerates differences between layers. The slab's free faces can set its gap. The melt's height is fixed by an assumed volume for each oxide, which the added thickness mostly repeats.", "note": "This is one small glass. Its step scatters from glass to glass by 0.6 to 1.2 V, depending on the layer, so only the mean of many is a prediction. A state's shares are of its weight inside VASP's PAW spheres, and another division would give other shares.", "zero_of_the_shifts": "The blank only adds HfO₂ to HfO₂, which should shift nothing, yet its vacuum step lies 0.26 ± 0.05 V from that of the stack with no layer, for an unknown cause. So the zero of these shifts is unsure by about that much, and those from the blank were mostly more negative than the measured ones.", "threshold_shift_of_all_cells_V": {"mean": -0.288, "standard_error": 0.083, "cells": 128, "mean_from_the_stack_with_no_layer": -0.023}, "r2SCAN": {"vacuum_step_hafnia_less_silica_eV": -0.417, "slab_gap_eV": 3.85, "highest_filled_state_shares": {"O": 0.94, "Si": 0.0, "Hf": 0.06, "Yb": 0.0, "Lu": 0.0}, "lowest_empty_state_shares": {"O": 0.14, "Si": 0.0, "Hf": 0.76, "Yb": 0.07, "Lu": 0.03}, "threshold_shift_V": -0.922, "largest_force_left_eV_per_angstrom": 0.235, "dopants": {"Lu": {"effective_coordination_number": 5.0, "oxygen_bond_angstrom": 2.194, "share_of_its_oxygens_on_Si": 0.41, "share_of_its_oxygens_on_Hf": 0.59}, "Yb": {"effective_coordination_number": 5.6, "oxygen_bond_angstrom": 2.229, "share_of_its_oxygens_on_Si": 0.63, "share_of_its_oxygens_on_Hf": 0.63}}, "Si_O_Si_bridges": 40, "oxygens_on_one_Si": 16, "O_O_bonds": 0}, "structure_from_the_learned_potentials": {"cell_angstrom": [10.5, 10.5, 29.0], "elements": "O Si O O O O Si O O O Si O O O Si O O Si O Si O Si O O O Si O Si Si O Si Si O O O O Si O O O O O Si O O O O O Si Si Si Si O O O O O O O O Si O O Si Si Si O O Si O Si O Hf O O O Hf Hf Hf O O O Hf Hf O O O Hf Hf O O Hf O O O O Hf O O Hf Hf Hf O O O O O O Hf O Hf O O O O O Hf O Hf Hf O Hf O Hf O O O O O O Hf O Hf O O O O O Hf Hf O O O O O Yb O Lu O O O Yb Yb O Lu O O Lu Lu O Yb O O O", "tags": "10101111011001011011101010001011110111000010000100101010010000010110110022222221112212211212111112211222112221112121212121212121221122121211121111111111111111111111", "positions_angstrom": [[5.865, 3.948, 12.335], [9.276, 6.598, 8.736], [2.01, 10.004, 10.877], [2.996, 5.014, 5.019], [9.61, 1.812, 10.034], [8.212, 8.07, 13.389], [1.478, 9.275, 12.267], [4.082, 10.319, 15.428], [1.563, 6.036, 6.75], [8.592, 6.175, 10.116], [0.289, 0.297, 18.064], [9.256, 2.443, 7.304], [2.486, 1.594, 8.744], [5.717, 9.833, 12.741], [8.118, 1.306, 7.193], [1.544, 2.587, 10.914], [10.131, 4.223, 10.954], [5.619, 5.34, 8.29], [3.831, 1.345, 10.874], [2.94, 0.391, 9.826], [8.233, 5.188, 12.416], [3.418, 9.474, 7.273], [2.033, 7.753, 12.573], [8.483, 7.932, 8.218], [3.079, 2.528, 12.956], [4.455, 5.193, 5.722], [5.246, 6.572, 5.36], [1.819, 4.564, 6.087], [6.276, 3.313, 13.756], [4.248, 5.209, 7.38], [3.086, 2.776, 11.371], [0.244, 3.009, 10.076], [0.342, 0.552, 19.6], [0.674, 5.624, 13.527], [0.328, 7.123, 8.683], [6.697, 8.876, 15.717], [6.857, 0.501, 12.618], [3.102, 5.573, 14.04], [0.644, 3.569, 8.591], [4.739, 2.2, 7.436], [10.146, 8.079, 6.309], [4.772, 8.794, 6.698], [9.202, 9.313, 13.48], [6.522, 4.073, 7.771], [7.016, 1.912, 6.159], [3.622, 9.763, 8.876], [6.17, 6.789, 7.818], [7.178, 1.105, 11.154], [5.922, 2.996, 6.68], [5.887, 7.631, 6.445], [7.954, 1.933, 9.999], [8.675, 8.676, 6.792], [2.064, 10.124, 13.542], [8.685, 10.321, 6.841], [3.655, 4.252, 11.093], [0.257, 4.085, 5.984], [2.465, 3.141, 6.608], [9.904, 9.597, 14.949], [2.119, 8.528, 7.126], [7.323, 1.287, 8.607], [10.026, 3.853, 7.437], [3.101, 0.407, 6.54], [5.366, 3.873, 5.42], [5.07, 5.1, 11.449], [0.922, 7.451, 7.189], [8.595, 4.778, 10.93], [7.746, 3.54, 10.253], [9.201, 5.213, 7.837], [1.925, 6.661, 13.802], [5.558, 5.312, 9.896], [3.167, 1.871, 7.288], [7.318, 8.254, 5.955], [9.635, 2.505, 22.451], [8.28, 9.509, 23.912], [3.029, 6.005, 23.921], [8.279, 6.005, 23.913], [9.648, 6.004, 22.444], [6.978, 4.252, 23.55], [9.647, 9.506, 22.443], [6.99, 10.036, 19.765], [1.637, 7.478, 15.228], [2.969, 8.48, 17.342], [1.733, 7.755, 23.551], [6.984, 7.756, 23.543], [9.582, 6.108, 20.322], [8.221, 0.769, 21.961], [5.83, 2.507, 23.979], [8.726, 0.779, 19.89], [7.213, 7.929, 19.864], [2.971, 4.248, 21.97], [1.729, 7.395, 19.296], [1.725, 0.757, 23.558], [4.425, 2.514, 20.31], [7.171, 5.853, 19.48], [8.304, 7.962, 18.18], [3.518, 5.933, 18.028], [1.789, 6.65, 17.198], [0.577, 2.505, 23.981], [5.5, 4.253, 22.166], [2.197, 2.966, 17.247], [7.978, 3.964, 19.853], [4.395, 6.006, 22.449], [0.252, 4.253, 22.168], [5.84, 6.01, 23.971], [5.519, 8.017, 18.58], [9.423, 2.64, 20.358], [2.984, 7.757, 21.967], [5.499, 0.759, 22.167], [4.383, 2.507, 22.458], [8.791, 6.026, 15.492], [3.687, 7.74, 19.543], [1.864, 3.736, 19.064], [5.841, 9.504, 23.973], [0.236, 9.259, 17.528], [5.51, 7.757, 22.155], [7.783, 3.465, 14.343], [6.978, 0.758, 23.55], [5.288, 3.603, 14.985], [4.395, 9.507, 22.451], [9.33, 4.936, 14.048], [3.021, 2.508, 23.939], [10.285, 7.637, 19.357], [8.222, 4.246, 21.962], [3.624, 4.242, 19.611], [0.588, 6.009, 23.975], [9.267, 9.203, 20.281], [3.029, 9.508, 23.923], [10.336, 3.347, 14.933], [0.251, 0.76, 22.168], [2.97, 0.769, 21.972], [8.123, 5.982, 17.369], [1.949, 4.73, 16.312], [1.726, 4.252, 23.557], [8.272, 2.507, 23.93], [4.929, 0.318, 17.891], [0.262, 7.756, 22.158], [6.388, 5.62, 16.727], [8.235, 7.758, 21.957], [5.346, 0.741, 19.74], [4.954, 8.843, 16.683], [4.288, 9.549, 20.34], [0.587, 9.503, 23.974], [4.131, 3.28, 17.721], [4.309, 6.03, 20.386], [4.664, 7.385, 15.328], [1.916, 3.772, 14.273], [8.558, 4.028, 17.882], [5.082, 1.738, 16.306], [10.383, 6.456, 17.686], [1.331, 1.047, 17.077], [7.029, 2.165, 19.569], [1.752, 9.642, 15.738], [8.663, 2.615, 16.235], [2.982, 2.296, 15.499], [8.39, 9.713, 16.492], [6.025, 1.666, 13.482], [5.212, 6.458, 12.267], [6.121, 7.825, 13.666], [4.494, 5.356, 16.032], [7.176, 1.183, 16.168], [3.936, 0.619, 13.462], [8.273, 0.174, 13.288], [10.369, 9.29, 12.326], [9.243, 0.898, 17.725]]}, "structure_after_r2SCAN": {"cell_angstrom": [10.5, 10.5, 29.0], "elements": "O Si O O O O Si O O O Si O O O Si O O Si O Si O Si O O O Si O Si Si O Si Si O O O O Si O O O O O Si O O O O O Si Si Si Si O O O O O O O O Si O O Si Si Si O O Si O Si O Hf O O O Hf Hf Hf O O O Hf Hf O O O Hf Hf O O Hf O O O O Hf O O Hf Hf Hf O O O O O O Hf O Hf O O O O O Hf O Hf Hf O Hf O Hf O O O O O O Hf O Hf O O O O O Hf Hf O O O O O Yb O Lu O O O Yb Yb O Lu O O Lu Lu O Yb O O O", "tags": "10101111011001011011101010001011110111000010000100101010010000010110110022222221112212211212111112211222112221112121212121212121221122121211121111111111111111111111", "positions_angstrom": [[5.788, 4.004, 12.312], [9.276, 6.598, 8.736], [1.964, 10.026, 10.837], [2.996, 5.014, 5.019], [9.586, 1.809, 10.035], [8.113, 8.152, 13.26], [1.376, 9.316, 12.214], [3.974, 10.365, 15.37], [1.563, 6.036, 6.75], [8.562, 6.177, 10.093], [0.171, 0.313, 17.956], [9.256, 2.443, 7.304], [2.486, 1.594, 8.744], [5.632, 9.872, 12.73], [8.118, 1.306, 7.193], [1.514, 2.595, 10.904], [10.084, 4.226, 10.939], [5.619, 5.34, 8.29], [3.811, 1.356, 10.855], [2.928, 0.392, 9.817], [8.155, 5.211, 12.381], [3.418, 9.474, 7.273], [1.88, 7.776, 12.487], [8.483, 7.932, 8.218], [3.066, 2.579, 12.904], [4.455, 5.193, 5.722], [5.246, 6.572, 5.36], [1.819, 4.564, 6.087], [6.168, 3.347, 13.729], [4.248, 5.209, 7.38], [3.066, 2.8, 11.324], [0.212, 3.012, 10.074], [0.182, 0.637, 19.476], [0.544, 5.643, 13.448], [0.328, 7.123, 8.683], [6.583, 8.895, 15.617], [6.768, 0.54, 12.612], [2.98, 5.583, 13.921], [0.644, 3.569, 8.591], [4.739, 2.2, 7.436], [10.146, 8.079, 6.309], [4.772, 8.794, 6.698], [9.113, 9.38, 13.407], [6.522, 4.073, 7.771], [7.016, 1.912, 6.159], [3.622, 9.763, 8.876], [6.17, 6.789, 7.818], [7.135, 1.097, 11.14], [5.922, 2.996, 6.68], [5.887, 7.631, 6.445], [7.927, 1.929, 10.008], [8.675, 8.676, 6.792], [1.97, 10.144, 13.49], [8.685, 10.321, 6.841], [3.614, 4.277, 11.009], [0.257, 4.085, 5.984], [2.465, 3.141, 6.608], [9.822, 9.592, 14.881], [2.119, 8.528, 7.126], [7.323, 1.287, 8.607], [10.026, 3.853, 7.437], [3.101, 0.407, 6.54], [5.366, 3.873, 5.42], [5.005, 5.147, 11.424], [0.922, 7.451, 7.189], [8.544, 4.784, 10.912], [7.706, 3.534, 10.245], [9.201, 5.213, 7.837], [1.8, 6.677, 13.714], [5.548, 5.334, 9.885], [3.167, 1.871, 7.288], [7.318, 8.254, 5.955], [9.468, 2.558, 22.27], [8.113, 9.562, 23.73], [2.863, 6.058, 23.74], [8.113, 6.057, 23.732], [9.481, 6.056, 22.263], [6.812, 4.305, 23.369], [9.481, 9.559, 22.261], [6.849, 10.072, 19.606], [1.53, 7.495, 15.138], [2.871, 8.498, 17.225], [1.566, 7.807, 23.37], [6.818, 7.808, 23.361], [9.428, 6.174, 20.161], [8.055, 0.822, 21.78], [5.663, 2.56, 23.798], [8.565, 0.823, 19.736], [7.078, 7.968, 19.707], [2.805, 4.3, 21.789], [1.599, 7.393, 19.138], [1.558, 0.81, 23.377], [4.272, 2.556, 20.156], [7.044, 5.896, 19.312], [8.177, 8.005, 18.031], [3.4, 5.96, 17.866], [1.648, 6.643, 17.084], [0.411, 2.558, 23.799], [5.334, 4.305, 21.985], [2.048, 2.986, 17.117], [7.812, 3.996, 19.694], [4.229, 6.058, 22.267], [0.085, 4.305, 21.987], [5.673, 6.063, 23.79], [5.394, 8.051, 18.452], [9.253, 2.688, 20.19], [2.817, 7.81, 21.786], [5.333, 0.812, 21.985], [4.217, 2.559, 22.276], [8.705, 6.099, 15.383], [3.546, 7.779, 19.384], [1.704, 3.799, 18.901], [5.674, 9.556, 23.791], [0.148, 9.263, 17.451], [5.344, 7.809, 21.973], [7.676, 3.498, 14.302], [6.812, 0.811, 23.368], [5.171, 3.652, 14.946], [4.228, 9.56, 22.269], [9.238, 4.941, 14.006], [2.854, 2.561, 23.758], [10.166, 7.695, 19.218], [8.056, 4.299, 21.781], [3.458, 4.281, 19.47], [0.422, 6.061, 23.794], [9.136, 9.264, 20.12], [2.862, 9.561, 23.741], [10.234, 3.352, 14.864], [0.085, 0.812, 21.986], [2.804, 0.822, 21.79], [8.007, 6.019, 17.237], [1.816, 4.75, 16.183], [1.56, 4.305, 23.376], [8.105, 2.56, 23.749], [4.796, 0.342, 17.78], [0.096, 7.808, 21.977], [6.272, 5.759, 16.533], [8.068, 7.81, 21.776], [5.203, 0.78, 19.614], [4.834, 8.885, 16.576], [4.141, 9.59, 20.177], [0.421, 9.555, 23.792], [3.97, 3.3, 17.615], [4.152, 6.069, 20.22], [4.528, 7.458, 15.183], [1.796, 3.779, 14.173], [8.382, 4.059, 17.724], [4.935, 1.784, 16.254], [10.25, 6.486, 17.571], [1.227, 1.05, 16.978], [6.873, 2.204, 19.416], [1.671, 9.662, 15.675], [8.546, 2.592, 16.144], [2.86, 2.306, 15.402], [8.278, 9.697, 16.385], [5.913, 1.717, 13.427], [5.118, 6.518, 12.224], [6.055, 7.872, 13.611], [4.383, 5.441, 15.894], [7.007, 1.198, 16.092], [3.839, 0.64, 13.416], [8.183, 0.257, 13.319], [10.264, 9.411, 12.231], [9.12, 0.877, 17.566]]}, "run_times": ["melt and quench of 2 cells with the learned potential PET-MAD, 64 runs (164 atoms): 2,031 to 5,452 s each on 4 vCPUs (AMD EPYC, Intel Xeon).", "r²SCAN relaxation in VASP, 128 runs (164 atoms): 2,058 to 8,592 s each on 16 vCPUs (AMD EPYC, Intel Xeon).", "HSE06 single point in VASP, 4 runs (164 atoms): 1,301 to 2,022 s each on 16 vCPUs (AMD EPYC, Intel Xeon)."]}